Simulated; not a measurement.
{"formula": "CeCuOSe", "space_group": "P4/nmm", "property": "relaxed structure and formation energy", "method": {"name": "r²SCAN", "program": "dft", "known_error": "On compounds other than oxides and halides in our tests, it missed measured formation enthalpies by 0.06 eV per atom and volumes by 1.6% on average. Its competing phases and elements may have used any of our builds. Put on one zero, their energies agreed within 0.13 meV per atom in nine of ten, but about one magnetic run in fifty ended in another state."}, "notes": ["A learned potential took the relaxation's first steps, and DFT finished it. No distortion of lower symmetry was looked for, except any that an order of spins or orbitals brings, so the crystal may be unstable against one.", "The hull is built from a list of measured and predicted phases of these elements, in the same method. Most of those were relaxed by a learned potential and then loosely by DFT, which in a few left the potential's cell as it was.", "In our tests the cohesive energies of 22 transition metals missed by 0.4 eV per atom on average, and a compound carries its elements' errors in proportion.", "Our list of phases has no other structure of this formula, so none was compared.", "r²SCAN leaves the 4f electron of trivalent Ce at the Fermi level, which can make an insulator a metal. A partly filled 4f shell has several states in r²SCAN, and a calculation can end in one that is up to 0.1 eV per atom above the lowest. r²SCAN binds monovalent Cu in oxides too weakly against divalent Cu and the metal, by about 0.1 eV for each Cu atom in our test against measurement. So it makes Cu₂O unstable against CuO and Cu, though the real one is stable.", "Beside the open 4f shell of trivalent Ce, Eu or Yb, the gap in r²SCAN usually opens at the 4f levels, and was 4 to 8 times too narrow in our tests on five oxides.", "r²SCAN can choose the wrong magnetic order, or give one to a crystal that really has none.", "The moment on Ce is the spin alone, without the orbital moment, which opposes the spin and is usually larger."], "caution": "Some of these results are doubtful; see the notes after them.", "structure": {"origin_choice": 2, "cell": {"a": 4.016, "c": 8.779}, "sites": [["Ce", "2c", 0.25, 0.25, 0.3608], ["Cu", "2a", 0.75, 0.25, 0], ["O", "2b", 0.75, 0.25, 0.5], ["Se", "2c", 0.25, 0.25, 0.8298]], "relaxed_in": "r²SCAN", "before_relaxation": {"source": "a calculated one from the Open Quantum Materials Database", "space_group": "P4/nmm", "origin_choice": 2, "cell": {"a": 4.065, "c": 8.775}, "sites": [["Ce", "2c", 0.25, 0.25, 0.3587], ["Cu", "2a", 0.75, 0.25, 0], ["O", "2b", 0.75, 0.25, 0.5], ["Se", "2c", 0.25, 0.25, 0.8304]]}}, "values": {"formation_energy_eV_per_atom": -2.166, "energy_above_hull_meV_per_atom": 45, "cohesive_energy_eV_per_atom": 5.48, "band_gap_eV": 0.29, "gap_is_direct": false, "least_direct_gap_eV": 0.32, "density_g_per_cm3": 7.0, "volume_Å3_per_atom": 17.7, "magnetic_order": "ferromagnetic", "kind_of_order_is_decided_in_this_method": false, "net_moment_μB_per_formula_unit": 1.0, "dimensions_of_bonding": 3, "is_polar": false, "nearest_neighbours_Å": {"Ce–O": 2.35, "Cu–Se": 2.5}, "neighbours": {"Ce": "4 O at 2.35 Å and 4 Se at 3.30 Å [1 more Se at 4.12 Å]", "Cu": "4 Se at 2.50 Å and 4 Cu at 2.84 Å [CuSe₄ tetrahedron]", "O": "4 Ce at 2.35 Å", "Se": "4 Cu at 2.50 Å and 4 Ce at 3.30 Å"}, "shortest_distances_of_other_pairs_Å": {"Ce–Ce": 3.75, "Ce–Cu": 3.75}, "lowest_mixture_of_other_formulas": [{"formula": "Ce2CuO2Se2", "space_group": "P-4m2", "share_of_atoms": 0.875, "formation_energy_eV_per_atom": -2.527, "structure_is_by_analogy": true}, {"formula": "Cu", "share_of_atoms": 0.125}], "energy_above_that_mixture_meV_per_atom": 45}, "notes_on_the_results": {"notes": ["Through its 4 O and 4 Se, Ce shares faces with 4 Ce, edges with 4 Ce and 4 Cu, and corners with 4 Ce and 8 Cu. Through its 4 Se, Cu shares edges with 4 Ce and 4 Cu, and corners with 8 Ce and 4 Cu (Cu–Se–Cu 107°).", "The formation energy is relative to fcc Ce, fcc Cu, O₂ molecules and trigonal Se.", "The relaxed crystal is itself among the listed phases, one built by analogy with a form of SmCuOSe.", "The magnetic order is undecided, since an order that lay near or below parallel spins in rougher runs has no final run on this structure.", "A distortion to a lower symmetry shifts atoms by up to 0.02 Å, which is averaged out in the structure that is given. Before that averaging, Ce has 4 O (1 at 2.33 and 3 at 2.36 Å).", "The band gap is indirect, from Γ to Z. Both edges of the gap belong to the majority spin. The least direct gap within one spin lies at Γ."]}, "run_times": {"relaxation_and_ground_state": ["The learned potential PET-MAD, first guess at the structure, which DFT may not use (8 atoms): 15 s on 4 vCPUs (AMD EPYC).", "r²SCAN single point, 6 runs (spin-polarised): from 29 s (8 atoms, 64 k-points) to 2.1 min (8 atoms, 576 k-points) on 4 vCPUs (Intel Xeon), summing to 7.9 min.", "r²SCAN single point, 8 runs (spin-polarised): from 17 s to 6.3 min (both of those: 16 atoms, 128 k-points, light settings) on 16 vCPUs, summing to 25 min.", "r²SCAN relaxation, 4 runs (spin-polarised): from 77 s (8 atoms, 294 k-points, 7 steps) to 24 min (16 atoms, 140 k-points, 4 steps) on 16 vCPUs (Intel Xeon), summing to 51 min.", "r²SCAN single point (8 atoms, 256 k-points, light settings): 9 s on 4 vCPUs (Intel Xeon).", "r²SCAN relaxation, with its SCF unconverged, 2 runs (16 atoms, spin-polarised): 1.7 min (72 k-points) and 5.8 min (140 k-points) on 16 vCPUs (Intel Xeon).", "r²SCAN single point with band energies, 2 runs (8 atoms, 288 k-points, spin-polarised): 2.6 min (bands at 38 k-points) and 3.2 min (bands at 252 k-points) on 16 vCPUs (Intel Xeon).", "Together these used 24 vCPU-hours."]}}